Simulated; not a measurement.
{"formula": "Sr7CaTi8O24", "space_group": "Pm-3m", "property": "spin–orbit splittings at the band edges", "method": {"name": "r²SCAN with spin–orbit coupling", "program": "dft", "known_error": "In our tests on 11 semiconductors with no atom heavier than tellurium, r²SCAN's split-off energies were typically 5% under the measured ones (in Carrier and Wei, arXiv:cond-mat/0403409), while its gaps are usually too narrow, and its spin splittings have had only one test against measurement (Sakano et al., arXiv:1205.3005)."}, "notes": ["The bands, and so the gap, were made self-consistent with spin–orbit coupling, with no atom moved.", "The crystal has an inversion, which with time reversal keeps every level twofold, so no band's spins are split.", "But for a few atoms, the crystal's cell is nearly 8 copies of a smaller one. The smaller cell's bands and phonon branches are folded into this one's zone, so a gap may be direct, or a state or mode lie at Γ, only by that folding.", "The remaining notes are on the crystal's structure and ground state.", "The gap in r²SCAN is typically 20 to 30% too narrow, by our tests."], "structure": {"cell": {"a": 7.8}, "sites": [["Sr", "1a", 0, 0, 0], ["Sr", "3c", 0, 0.5, 0.5], ["Sr", "3d", 0.5, 0, 0], ["Ca", "1b", 0.5, 0.5, 0.5], ["Ti", "8g", 0.2508, 0.2508, 0.2508], ["O", "12i", 0, 0.2508, 0.2508], ["O", "12j", 0.5, 0.2519, 0.2519]], "relaxed_in": "r²SCAN", "starting_structure": "a calculated one from the Materials Project"}, "values": {"r²SCAN_gap_without_the_coupling_eV": 2.27, "r²SCAN_gap_with_the_coupling_eV": 2.25, "valence_top_at": "Γ", "conduction_bottom_at": "Γ", "valence_spin_splitting_meV": 0, "valence_spin_splitting_coefficient_α_eV_Å": 0, "conduction_spin_splitting_meV": 0, "conduction_spin_splitting_coefficient_α_eV_Å": 0}, "ground_state": {"method": "r²SCAN", "program": "dft", "energy_above_hull_meV_per_atom": 9, "magnetic_order": "none"}, "notes_on_the_results": {"notes": ["Without the coupling, the valence edge at Γ is a threefold level. With it, the second pair of levels there lies under 1 meV lower than the first, and the third 19 meV lower. The closest fit to one threefold level has a split-off energy of 19 meV. That doesn't count as a value, since without the coupling another level lies only 83 meV beyond it, and may be among those pairs.", "Without the coupling, the conduction edge at Γ is a threefold level. With it, the second pair of levels there lies under 1 meV higher than the first, and the third 29 meV higher. The closest fit to one threefold level has a split-off energy of 29 meV, with the reverse of the coupling's sign in p orbitals. That doesn't count as a value, since without the coupling another level lies only 153 meV beyond it, and may be among those pairs."]}, "run_times": {"this_property": ["r²SCAN+SOC single point with band energies (40 atoms, 3×3×3 k-mesh, with a search for the band edges over many further k-points): 27 s on 16 vCPUs (AMD EPYC)."]}}